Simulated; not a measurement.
{"formula": "BiIn2CrO6", "space_group": "R3", "property": "magnetic ordering temperature, exchange couplings and magnons", "method": {"name": "r²SCAN+U (U = 1 eV on Cr) fit to collinear orders' energies, with a classical Monte Carlo", "program": "The DFT code and UppASD 6.0.2", "known_error": "On oxides and fluorides with a U it was mostly too low, and came within a quarter of the measured ordering temperature for 7 of 9 in our first test but only 1 of 11 in a second, where it gave 0.1 to 2 times the measured one, and it was far too high for a ferromagnetic iodide."}, "notes": ["The couplings are from the energies of collinear orders, with the relaxed crystal held. 12 runs were made, in cells of up to 40 atoms. The k-meshes have 16 to 36 points.", "The magnons are from linear spin-wave theory without anisotropy.", "The Curie–Weiss temperature is much rougher than an ordering temperature, and can have the wrong sign where couplings compete.", "A coupling's neighbours are the number of such pairs that an atom of its first site has, on average.", "With the same couplings, quantum spins S would have mean-field and Curie–Weiss temperatures (S + 1)/S times as large as these classical ones.", "With a U the couplings and magnons may still be too strong. Classical spins order too low, which can hide that in the temperature.", "The values leave out spin–orbit coupling.", "The remaining notes are on the crystal's structure and ground state.", "In our tests on oxides, the gap in r²SCAN with a U missed measured ones by 0.5 eV on average, and was about as often too wide as too narrow.", "With spin–orbit coupling a gap in r²SCAN+U is usually too narrow, so it needn't be nearer the real one than the gap without.", "r²SCAN+U can choose the wrong magnetic order, or give one to a crystal that really has none."], "values": {"neel_temperature_K": 4.4, "mean_field_temperature_K": 5.3, "curie_weiss_temperature_K": -3.0, "model_keeps_the_order": true, "magnon_bandwidth_meV": 1.0, "fastest_magnon_speed_km_per_s": 0.53, "slowest_magnon_speed_km_per_s": 0.4, "mean_spins_with_what_they_induce_μB": {"Cr": 3.0}, "chief_couplings": [{"pair": "Cr–Cr", "distance_Å": 5.52, "neighbours": 6, "spins": "parallel", "J_meV": 0.05}, {"pair": "Cr–Cr", "distance_Å": 5.82, "neighbours": 6, "spins": "opposed", "J_meV": -0.13}, {"pair": "Cr–Cr", "distance_Å": 8.02, "neighbours": 6, "spins": "opposed", "J_meV": -0.05}]}, "structure": {"cell": {"a": 5.516, "c": 14.617}, "sites": [["Bi", "3a", 0, 0, 0], ["In", "3a", 0, 0, 0.2158], ["In", "3a", 0, 0, 0.7292], ["Cr", "3a", 0, 0, 0.521], ["O", "9b", 0.0059, 0.6487, 0.7874], ["O", "9b", 0.0732, 0.3792, 0.278]], "relaxed_in": "r²SCAN+U (U = 1 eV on Cr)", "starting_structure": "a calculated one from the Alexandria database"}, "ground_state": {"method": "r²SCAN+U", "program": "dft", "energy_above_hull_meV_per_atom": 98, "magnetic_order": "antiferromagnetic"}, "notes_on_the_results": {"notes": ["They are fitted to E = −Σ J e·e over pairs of unit vectors, so a positive J favours parallel spins. There are 3 couplings, out to 8.0 Å, which take in those of longer bonds. The fit misses the energies by 0.00 meV per spin, where those energies span 1.1 meV per spin.", "All of one atom's couplings add up to: Cr +1.37 meV. In such a sum each counts as positive where it favours this order. In the model, parallel spins lie 1.1 meV per spin above this order, with the structure held.", "In the model this order is stable against every small turn, so no spiral, canting or other order lies lower."]}, "run_times": {"this_property": ["r²SCAN+U single point, 2 runs (20 atoms, 32 k-points, spin-polarised): 9 to 10 s each on 4 vCPUs (AMD EPYC).", "r²SCAN+U single point, 10 runs (spin-polarised): from 11 s (20 atoms, 36 k-points) to 33 s (40 atoms, 3×3×3 k-mesh) on 16 vCPUs (Intel Xeon), summing to 3.7 min.", "UppASD, classical Heisenberg Monte Carlo temperature scan with the model's ground state and spin waves (2 spins and 18 couplings per cell, supercells of some thousands of spins): 17 s on 16 vCPUs (AMD EPYC).", "Together these used 66 vCPU-minutes."]}}